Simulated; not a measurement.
{"formula": "HfNi2Cu", "space_group": "Pmmn", "property": "electric field gradients and quadrupole couplings", "method": {"name": "r²SCAN", "program": "our DFT code", "known_error": "In our tests on 74 crystals, 83 quadrupole couplings of various elements lay typically 10% from the measured ones, and within 25% four times in five, though small ones can be far off."}, "notes": ["The gradients are for atoms at rest. Vzz is the tensor's principal value of largest size. A coupling is the size of eQVzz/h, for the isotope's tabulated quadrupole moment Q (Stone, IAEA, INDC(NDS)-0833, 2021).", "Spin–orbit coupling is left out, which can move the gradients at and beside Hf. In our tests it moved some heavy elements' by next to nothing, and Bi's in Bi₂Se₃ by over half.", "The gradient at Ni is less sure than the known error says. In our repeats of gradients over 0.3 × 10²¹ V/m² that passed our other checks, our DFT code's and VASP's sizes differed by over a quarter at 17 of 48 sites of Ni and 12 of 44 of Ir, against 4% of all others."], "caution": "Some of these results are doubtful; see the notes after them.", "values": {"sites": {"Hf": {"Vzz_1e21_V_per_m2": 5.71, "asymmetry": 0.14, "isotope": "177Hf", "quadrupole_coupling_size_MHz": 465, "highest_NQR_line_MHz": 99.5}, "Ni": {"Vzz_1e21_V_per_m2": -0.81, "asymmetry": 0.73, "isotope": "61Ni", "quadrupole_coupling_size_MHz": 3.18, "highest_NQR_line_MHz": 1.72}, "Cu": {"Vzz_1e21_V_per_m2": 4.46, "asymmetry": 0.19, "Vzz_axis": "along b (towards a neighbouring Hf)", "isotope": "63Cu", "quadrupole_coupling_size_MHz": 23.7, "highest_NQR_line_MHz": 11.9}}}, "structure": {"origin_choice": 2, "cell": {"a": 4.286, "b": 5.302, "c": 4.591}, "sites": [["Hf", "2a", 0.25, 0.25, 0.1607], ["Ni", "4e", 0.25, 0.0041, 0.6654], ["Cu", "2b", 0.25, 0.75, 0.2103]], "relaxed_in": "r²SCAN", "starting_structure": "a calculated one from the Alexandria database"}, "ground_state": {"method": "r²SCAN", "program": "our DFT code", "energy_above_hull_meV_per_atom": 47, "magnetic_order": "none"}, "notes_on_the_results": {"notes": ["By Löwdin's projections, Cu's d orbitals hold 9.67 electrons, and dxy + dx²−y² − (dxz + dyz)/2 − dz² is +0.03, with z along the axis of Vzz. These counts move charge from anions to cations, so they compare only between sites with like neighbours, and to about 0.03 electron. A positive imbalance makes Vzz more positive, but uneven p orbitals, which aren't counted, often outweigh it.", "At Hf and Ni, a coarser mesh of k-points may change the gradient by up to a quarter, or by 0.04 × 10²¹ V/m² where it is small."]}, "run_times": {"this_property": ["Our DFT code, r²SCAN single point with electric field gradients, 2 runs (8 atoms): 19 s (1,760 k-points) and 33 s (3,696 k-points) on 16 vCPUs (AMD EPYC).", "Our DFT code, r²SCAN single point (8 atoms, 864 k-points): 51 s on 4 vCPUs (AMD EPYC).", "Together these used 17 vCPU-minutes."]}}